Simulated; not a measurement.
{"formula": "Mn2RhAu", "space_group": "Pmmm", "property": "orbital make-up of the electronic states", "method": {"name": "r²SCAN, with Löwdin's projections of the states", "program": "our DFT code", "known_error": "In our tests on 61 crystals, our DFT code and VASP agreed within 0.05 eV on a centre and 1 point on a share nine times in ten, but another choice of orbitals often changes a share by 10 to 60% of itself, and typically moves a centre by 0.1 eV, or by 0.3 for an early metal's d and 0.7 for a metal's p."}, "notes": ["Our DFT code projects the states on free atoms' orbitals, made orthogonal by Löwdin's method, and our own script averages over energy, so counts and shares are approximate.", "A shell's centre is the mean energy of the middle 80% of its filled states, over all its element's atoms, and its marks are the means around their 10% and 90% points. Its count includes its share of the bonds, so a formally empty shell has one too.", "Energies are from the Fermi level, and states are counted down to −12 eV. A shell may have gaps between its marks, so its centre is a mean and needn't be a level. Weight in a distant band can pull a mark far out, and the centre too.", "Densities of states are of both spins, and are converged to about 5%, except beside narrow peaks and in dips. Those at the Fermi level are averaged over about 0.1 eV, so beside a steep edge they take in its tail.", "These states are calculated without spin–orbit coupling, which would split Au 5d.", "The remaining notes are on the crystal's structure and ground state.", "r²SCAN can give a metal moments that are too large, or that the real one lacks, and can choose the wrong order.", "r²SCAN's large moments on Mn made several metals' volumes over 5% too large in our tests."], "caution": "Some of these results are doubtful; see the notes after them.", "values": {"filled_shells": {"Mn 3d": {"electrons_per_atom": 5.5, "centre_eV": -3.61, "lower_mark_eV": -5.5, "upper_mark_eV": -1.7}, "Rh 4d": {"electrons_per_atom": 8.6, "centre_eV": -2.72, "lower_mark_eV": -5.0, "upper_mark_eV": -1.1}, "Au 5d": {"electrons_per_atom": 9.7, "centre_eV": -5.58, "lower_mark_eV": -6.8, "upper_mark_eV": -3.3}}, "states_at_the_fermi_level_per_eV_per_atom": 0.13, "mean_states_per_eV_per_atom_in_ranges_from_the_fermi_level": {"−1.5 to 0 eV": 0.55, "−0.3 to 0 eV": 0.1, "0 to 0.3 eV": 0.24, "0 to 1.5 eV": 0.88}, "shares_at_the_fermi_level_percent": {"Mn 3d": 27, "Rh 4d": 24, "Au 5d": 4, "the rest": 46}, "states_at_the_fermi_level_per_eV_per_atom_of_its_element": {"Mn 3d": 0.066, "Rh 4d": 0.12, "Au 5d": 0.019}}, "structure": {"cell": {"a": 2.895, "b": 3.619, "c": 5.702}, "sites": [["Mn", "2q", 0, 0, 0.2327], ["Rh", "1f", 0.5, 0.5, 0], ["Au", "1h", 0.5, 0.5, 0.5]], "relaxed_in": "r²SCAN", "starting_structure": "a calculated one from the Alexandria database"}, "ground_state": {"method": "r²SCAN", "program": "our DFT code", "energy_above_hull_meV_per_atom": 0, "magnetic_order": "antiferromagnetic"}, "notes_on_the_results": {"notes": ["Within 1.5 eV of the Fermi level the density of states, per eV and atom and averaged over about 0.1 eV, is highest (1.51) at +1.30 eV. Within 1.5 eV of the Fermi level it is lowest (0.099) at −0.20 eV.", "The rest of the states lies in shells that aren't named, such as most elements' outer s, or in no orbital, as between the atoms. At the Fermi level it is so large that the named shells are a poor description. Most metals' empty p shells aren't projected on, so their neighbours' counts and shares take in part of that weight.", "The remaining notes are on the crystal's structure and ground state.", "The crystal's relaxation began in space group P4/mmm with 4 atoms in the primitive cell, and didn't keep that symmetry."]}, "run_times": {"this_property": ["Our DFT code, r²SCAN single point with density of states (8 atoms, 360 k-points, 2,592-point k-mesh for the density of states, spin-polarised): 52 s on 16 vCPUs (AMD EPYC)."]}}